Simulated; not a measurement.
{"formula": "Tl3PuSb2S6", "space_group": "P-1", "property": "effective masses", "method": {"name": "r²SCAN+rVV10 without spin–orbit coupling or phonons, as the bare bands' conductivity masses, averaged over each edge's carriers at 300 K", "program": "The DFT code and BoltzTraP2 26.3.1"}, "notes": ["A carrier's mass is the harmonic mean over directions.", "The distance to the next band is the least at one k-point, among the states within 0.1 eV of the edge.", "The moments are held in their order, which a real crystal may have lost at 300 K. Another order, even of nearly the same energy, can halve or double a heavy mass.", "Values are capped at 50 mₑ. A heavier mass is only rough, and the interpolation's noise can make it far too light.", "In reality an actinide's 5f bands are much changed by spin–orbit coupling and by correlation, which are left out, so the figures for any edge that is made of them are only a rough guide.", "The remaining notes are on the crystal's structure and ground state.", "A partly filled 5f shell has several states in r²SCAN, and a calculation can end in one that is up to 0.1 eV per atom above the lowest, with another gap and another ranking of the magnetic orders. An order of the 5f electrons can distort a crystal far more here than it really does: in our tests it strained a cubic one by 3.5%.", "r²SCAN puts the filled 5f levels of plutonium too high and the empty ones too low, so the real gap may be much wider than r²SCAN's.", "The ground state's two gaps alone don't show whether spin–orbit coupling has inverted the bands.", "With spin–orbit coupling a gap in r²SCAN+rVV10 is usually too narrow, unless the bands are inverted, so it needn't be nearer the real one than the gap without.", "r²SCAN+rVV10 can choose the wrong magnetic order, or give one to a crystal that really has none."], "caution": "Some of these results are doubtful; see the notes after them.", "structure": {"cell": {"a": 7.085, "b": 7.102, "c": 7.691, "alpha": 71.53, "beta": 81.13, "gamma": 60.29}, "sites": [["Tl", "1a", 0, 0, 0], ["Tl", "2i", 0.3373, 0.3102, 0.999], ["Pu", "1g", 0, 0.5, 0.5], ["Sb", "2i", 0.3339, 0.8245, 0.5243], ["S", "2i", 0.0314, 0.7451, 0.7073], ["S", "2i", 0.3166, 0.0832, 0.6961], ["S", "2i", 0.3484, 0.5332, 0.2798]], "relaxed_in": "r²SCAN+rVV10", "starting_structure": "a calculated one from the Alexandria database"}, "values": {"electron_mass_mₑ": 0.44, "electron_masses_by_direction_mₑ": {"at 12° from the normal to the ac plane": 0.34, "at 9° from c": 0.47, "at 15° from a": 0.58}, "electron_density_of_states_mass_mₑ": 0.43, "effective_density_of_conduction_states_at_300_K_per_cm3": 7.1e+18, "distance_to_the_next_conduction_band_of_its_spin_eV": 0.14, "hole_mass_mₑ": "over 50", "hole_masses_by_direction_mₑ": {"at 8° from a": "over 50", "at 3° from c": "over 50", "at 3° from the normal to the ac plane": "over 50"}, "hole_density_of_states_mass_mₑ": 17, "effective_density_of_valence_states_at_300_K_per_cm3": 1.8e+21, "distance_to_the_next_valence_band_of_its_spin_eV": 0.16}, "ground_state": {"method": "r²SCAN+rVV10", "program": "dft", "energy_above_hull_meV_per_atom": 23, "magnetic_order": "antiferromagnetic", "kind_of_order_is_decided_in_this_method": false}, "notes_on_the_results": {"notes": ["Spin–orbit coupling, which is left out, takes much of r²SCAN+rVV10's gap, so the real masses may be far from these, and even several times lighter.", "Holes: 100 mₑ at 8° from a, 420 at 3° from c and 830 at 3° from the normal to the ac plane, with a harmonic mean of 230. Their density-of-states mass, with all bands and valleys, is 17.0 mₑ. At the edge's own wavevector, the next band of its spin lies 0.21 eV lower. Among the states within 0.1 eV of the edge, that vertical distance falls to about 0.16 eV.", "HSE06 puts a band edge in another valley, so the masses may differ from these.", "The gap of these bands, 0.69 eV, is well under HSE06's, 1.51, so their edges may be other states than the real ones, or have other shapes.", "The magnetic cell is twice as large as the crystal's primitive cell. That folds the bands, so the next band can be the same one, brought from another wavevector.", "The remaining notes are on the crystal's structure and ground state.", "The crystal's relaxation began in space group C2/m with 12 atoms in the primitive cell, and didn't keep that symmetry.", "The ground state's moments on plutonium are the spins alone, without the orbital moments that spin–orbit coupling brings. The real moments on plutonium, and their order, may be quite different, or they may vanish.", "The magnetic order is undecided, since the lowest states are too close to rank with confidence.", "The gap depends on the order: in r²SCAN+rVV10 and on the same k-points, another state, with a net moment of 5.0 μB per formula unit, has a gap that is 0.08 eV narrower."], "on_the_method": {"known_error": "We have no test on magnets or on bands as narrow as its holes', whose masses depend strongly on the functional, and whose real carriers often hop as small polarons."}}, "run_times": {"this_property": ["r²SCAN+rVV10 single point with band energies, 6 runs (24 atoms, 90 k-points, spin-polarised): from 4.8 min (bands at 46 k-points) to 13 min (bands at 263 k-points) on 16 vCPUs (Intel Xeon), summing to 59 min.", "BoltzTraP2, band interpolation and Boltzmann transport (24 atoms, 12 bands, 680 irreducible k-points): 24 s on 4 vCPUs (Intel Xeon).", "Together these used 16 vCPU-hours."]}}